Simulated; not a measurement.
{"formula": "BaRu(BO3)2", "space_group": "R-3c", "property": "refractive index and optical absorption", "method": {"name": "r²SCAN by independent particles, moved to HSE06's gap, without excitons, local fields, phonons or spin–orbit coupling", "program": "dft", "known_error": "We have no test on magnets, and in our tests on 54 other crystals with direct gaps over 1.2 eV, it missed the refractive index measured below the gap by 3% on average."}, "notes": ["The onsets share the error of HSE06's gap. In our one test on a magnet of a 4d or 5d metal HSE06's gap was about 2 eV wider than the measured one, and in 44 magnetic insulators of 3d metals it missed by 0.7 eV on average.", "Coordinates of k are in the reciprocal axes of the conventional cell.", "The remaining notes are on the crystal's structure and ground state.", "r²SCAN can choose the wrong magnetic order, or give one to a crystal that really has none."], "caution": "Some of these results are doubtful; see the notes after them.", "structure": {"cell": {"a": 5.008, "c": 34.164}, "sites": [["Ba", "6a", 0, 0, 0.25], ["Ru", "6b", 0, 0, 0], ["B", "12c", 0, 0, 0.1356], ["O", "36f", 0.0298, 0.4388, 0.2996]], "relaxed_in": "r²SCAN", "starting_structure": "a calculated one from the Open Quantum Materials Database"}, "values": {"refractive_index_at_long_wavelengths": 2.12, "electronic_permittivity": 4.55, "refractive_index_at_589_nm": 3.97, "refractive_index_at_589_nm_by_polarisation": {"across c": 4.98, "along c": 1.94}, "birefringence_at_long_wavelengths": 0.38, "birefringence_at_589_nm": 3.041, "abbe_number": null, "onset_of_direct_absorption_at_1_per_μm_eV": 2.1, "onset_above_band_gap_eV": 0.18, "onset_of_direct_absorption_at_10_per_μm_eV": 2.1, "direct_absorption_at_589_nm_per_μm": 26, "efficiency_of_an_ideal_solar_cell_0.5_μm_thick_by_direct_absorption_percent": 14.6}, "ground_state": {"method": "r²SCAN", "program": "dft", "energy_above_hull_meV_per_atom": 69, "magnetic_order": "antiferromagnetic"}, "notes_on_the_results": {"notes": ["Every transition is moved up by 1.55 eV, which makes the least direct gap 2.10 eV, as in HSE06. The band gap in HSE06 is 1.92 eV, and without phonons nothing is absorbed between the two.", "The transition across r²SCAN's least direct gap, at a point near k = (0.33, 0.24, 0.83), is weak: its Kane energy 2|p|²/m is 0.08 eV, as a mean over polarisations (0.12 across c and 0.00 along c). No transition at that point up to 3.0 eV higher has a mean Kane energy of 1 eV. But absorption is strong just above that gap, so the transition across the least direct gap doesn't describe the edge.", "Some polarisation reaches 1 per μm at 2.10 eV, but from 2.52 to 2.68 eV none does, and only at 2.70 eV do they all. By axis, it is first reached at 2.10 eV across c and 2.68 eV along c. In between, the strongest absorption falls back to 0.00 per μm, at 2.60 eV.", "Up to 9 eV, the mean ε₂, smoothed by 0.1 eV, has 5 peaks, of which the lowest in energy and the most prominent are 7.7 at 2.2 eV, 2.8 at 4.3 eV, 2.8 at 5.2 eV and 3.5 at 7.3 eV.", "Light of 589 nm lies above the direct gap, so the index there is the real part of a complex one, which we haven't tested and which can change fast with the wavelength. The mean index doesn't rise from 656 nm to 486, where it is 2.60 and 1.22, so it has no Abbe number.", "The mean indices, the absorption, its onsets and the efficiency are from n and k averaged over the three principal polarisations, whose permittivities are the eigenvalues of the complex tensor. The electronic permittivity is the mean of those eigenvalues in the static limit, and so needn't be the mean index squared. At 589 nm the three polarisations have indices of 1.94, 4.98 and 4.98, and coefficients 4πk/λ of 0.03, 40 and 40 per μm. Where the polarisations differ much, a real film or powder can be far from their mean, depending on its grains' size and orientation.", "Sunlight (AM1.5G) offers 16.5 mA/cm² above the band gap of 1.92 eV, of which a film 500 nm thick on a mirror, with no reflection at its front, absorbs 9.9 by direct transitions. With only the radiative loss of a perfect absorber with that gap, a film's efficiency would be 14.6%. That is as uncertain as the absorption near the edge.", "At photon energies where a polarisation has a negative ε₁ and an ε₂ under 0.05, it reflects light and hardly absorbs it, so its k counts as zero in the absorption, the onsets and the efficiency.", "The shift exceeds the gap that it corrects, so the strength of the absorption near the edge is uncertain. Where that absorption is strong, the index is uncertain too, even at long wavelengths. In a magnet one shift for all transitions is crude, and those within an ion's own shell, which colour many such crystals, are missing.", "HSE06 can hold up moments and open a false gap in a compound of a 4d or 5d metal that is really a metal, as many ruthenates and molybdates are.", "The remaining notes are on the crystal's structure and ground state.", "Without a U, the gap in r²SCAN of a compound with moments on an open d shell can be several times too narrow.", "The ground state leaves out spin–orbit coupling, which is strong on Ru, and can change or remove the moments, and with them the order and any gap."]}, "run_times": {"this_property": ["HSE06 single point with band energies (20 atoms, 32 k-points, bands at 3 k-points, spin-polarised): 43 s on 16 vCPUs (AMD EPYC).", "r²SCAN single point with independent-particle optics (20 atoms, 200 k-points, 144 bands, k·p interpolation between the k-points, spin-polarised): 39 s on 16 vCPUs (AMD EPYC).", "r²SCAN single point with independent-particle optics (20 atoms, 200 k-points, 1 k-point for the optics, 46 empty bands, spin-polarised): 36 s on 16 vCPUs (Intel Xeon).", "Together these used 31 vCPU-minutes."]}}